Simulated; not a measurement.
{"formula": "CsRbZnSn", "space_group": "P2_1/m", "property": "spin–orbit splittings at the band edges", "method": {"name": "r²SCAN with spin–orbit coupling", "program": "dft", "known_error": "In our tests on 11 semiconductors with no atom heavier than tellurium, r²SCAN's split-off energies were typically 5% under the measured ones (in Carrier and Wei, arXiv:cond-mat/0403409), while its gaps are usually too narrow, and its spin splittings have had only one test against measurement (Sakano et al., arXiv:1205.3005)."}, "notes": ["The bands, and so the gap, were made self-consistent with spin–orbit coupling, with no atom moved.", "The crystal has an inversion, which with time reversal keeps every level twofold, so no band's spins are split.", "Coordinates of k are in the reciprocal axes of the conventional cell."], "values": {"r²SCAN_gap_without_the_coupling_eV": 0.65, "r²SCAN_gap_with_the_coupling_eV": 0.66, "valence_top_at": "near k = (0.13, 0.01, −0.43)", "conduction_bottom_at": "Γ", "valence_spin_splitting_meV": 0, "valence_spin_splitting_coefficient_α_eV_Å": 0, "conduction_spin_splitting_meV": 0, "conduction_spin_splitting_coefficient_α_eV_Å": 0}, "structure": {"cell": {"a": 6.786, "b": 6.809, "c": 7.674, "beta": 110.26}, "sites": [["Cs", "2e", 0.454, 0.25, 0.8332], ["Rb", "2e", 0.7987, 0.25, 0.5144], ["Zn", "2a", 0, 0, 0], ["Sn", "2e", 0.1976, 0.25, 0.2521]], "relaxed_in": "r²SCAN", "starting_structure": "a calculated one from the Open Quantum Materials Database"}, "ground_state": {"method": "r²SCAN", "program": "dft", "energy_above_hull_meV_per_atom": 0, "magnetic_order": "none"}, "notes_on_the_results": {"notes": ["Without the coupling, neither edge is a threefold level that lies clear of the other bands, so no split-off energy is given.", "The remaining notes are on the crystal's structure and ground state.", "At its size, the gap in r²SCAN is typically 20 to 40% too narrow, by our tests, and can be under half the real one."]}, "run_times": {"this_property": ["r²SCAN+SOC single point with band energies (8 atoms, 48 k-points, with a search for the band edges over many further k-points): 15 s on 16 vCPUs (AMD EPYC)."]}}